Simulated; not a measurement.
{"molecule": "Al(NEtMe2)", "what": "The cross section and rate for the ionisation of (ethyldimethylamine)aluminium by electrons, with its polarisability, in the gas", "formula": "C4H11AlN", "ligands": {"NEtMe2": "ethyldimethylamine"}, "about": "Each species is calculated as one molecule in vacuum, in its lowest form found. Molecules are chosen to fill series, and some have never been made.", "series": ["The ions of AlL (L neutral), in the gas", "The ions of AlHₙ(NEtMe2), in the gas"], "method": {"structure": "The lowest form found of the neutral, a doublet, from starts that the learned potential OrbMol-v2 proposed. It was relaxed in ωB97X-D3(BJ), in PySCF.", "cross_section": "The binary-encounter-Bethe (BEB) model of Kim and Rudd (Phys. Rev. A 50, 3954), a formula with no fitted constant, on the binding and kinetic energies of Hartree–Fock orbitals from PySCF 2.15.1. Those are in def2-TZVP. The level with the largest share (97%) of the orbital that ωB97X-D3(BJ)'s ion lacks is moved to ωB97M-V's vertical ionisation energy, as is any that lies above that, and the others keep Hartree–Fock's energies, which are often too deep. The rates depend strongly on those levels, so they're rougher than the peak. It's the total over all the ions that a collision gives, but leaves out excitation followed by autoionisation. Orbitals of like energies are listed together. Atoms beyond Ne have that basis uncontracted, and SBKJC core potentials, after Huo and Kim (Chem. Phys. Lett. 319, 576). Ionisation from those cores is left out.", "on_G₀W₀'s_levels": "The same sum, on ωB97X-D3(BJ)'s orbitals in that basis, with their binding energies from PySCF's G₀W₀ (density-fitted, by analytic continuation), and with no level moved. Each estimates a band of the photoelectron spectrum, without spin–orbit coupling, though beyond about 20 eV a real band often breaks up into satellites. Levels that DFT puts deeper than 40 eV only keep DFT's energies, and are marked so. A level's make-up is Löwdin's, in the free atoms' orbitals. Each spin has levels of its own, which only roughly stand for the ion's multiplets.", "dipole_and_polarisability": "ωB97M-V without its VV10 term, in PySCF, with all electrons in x2c-TZVPPall and diffuse functions. The polarisability is the electronic part alone, from the dipole in small static fields."}, "checks_against_measurements": ["On 13 measured peak cross sections of main-group molecules (etchants, CO2 and halides of Si, Ga, Ge and Sn), BEB on Hartree–Fock's levels is off by a mean of 1.54 Å² (20.6%), and it misses the limits that were set beforehand (20% in values, 50% in their differences, and 85% of those with the right sign). Its mean signed error is -9.8%, and its largest is 3.71 Å². Its differences between related molecules are 38% off, and 10 of the 11 that are clearly not zero have the right sign. On those 13, BEB on G₀W₀'s levels is off by 22.7%, and misses the limits too. On 7 more (alcohols, oxides of nitrogen and C2H2), which are too few to judge, the two are off by 12.5% and 20.6%, or 16.1% and 19.5% with a rough value for SiMe4.", "The rates, and the cross sections away from the peak, aren't checked.", "On 240 measured photoelectron bands up to 20 eV, of 50 small closed-shell molecules with no metal (matched in order), G₀W₀ is off by a mean of 0.24 eV (1.6%) and at most 1.0 eV, which passes the limit of 3% that was set beforehand. On 58 measured first bands of closed shells, many with heavy atoms, G₀W₀ is off by a mean of 0.15 eV (1.3%) and at most 0.5 eV, which passes the limit of 3% that was set beforehand. Radicals' aren't checked.", "On 16 measured polarisabilities (of hydrides, halides, three metallocenes and OsO4), ωB97M-V is off by a mean of 0.31 Å³ (3.6%), which passes the limit of 6% that was set beforehand, as do its trends. It had no case like this one, so this counts as unchecked."], "vertical_ionisation_energy_eV": {"ωB97M-V": 4.4, "PBE0-D3(BJ)": 4.74, "r²SCAN-D4": 4.83, "B2GP-PLYP-D3(BJ)": 4.55, "CCSD(T)": 4.65}, "Hartree–Fock_orbitals_[binding_eV,kinetic_eV,electrons]": [[4.8, 8.1, 1, "moved to the ionisation energy"], [7.5, 11.3, 1], [8.8, 15.9, 1], [12.3, 35.3, 1], [12.6, 31.5, 1], [13.9, 32.2, 2], [14.1, 37.7, 2], [14.5, 31.2, 2], [14.8, 30.8, 2], [15.5, 29.1, 2], [15.8, 28.3, 2], [16.7, 26.9, 2], [17.7, 32.1, 2], [18.4, 29.8, 2], [19.0, 26.4, 2], [22.4, 36.4, 2], [24.8, 37.3, 2], [26.8, 36.8, 2], [28.4, 36.6, 2], [34.7, 46.0, 2], [306.6, 435.9, 8], [424.8, 601.9, 2]], "BEB_cross_section_Å²": {"8 eV": 3.34, "10 eV": 4.96, "12 eV": 6.21, "15 eV": 7.77, "20 eV": 10.9, "30 eV": 15.2, "50 eV": 18.0, "70 eV": 18.1, "100 eV": 16.9, "200 eV": 12.8, "500 eV": 7.27, "1000 eV": 4.36}, "its_peak": {"eV": 60, "Å²": 18.2}, "BEB_rate_coefficient_for_Maxwellian_electrons_m³_per_s": {"kT = 2 eV": {"value": 8e-15, "with_the_methods'_highest_and_lowest_ionisation_energies": [5.7e-15, 8e-15]}, "kT = 3 eV": {"value": 2.3e-14, "with_the_methods'_highest_and_lowest_ionisation_energies": [1.8e-14, 2.3e-14]}, "kT = 5 eV": {"value": 6.7e-14, "with_the_methods'_highest_and_lowest_ionisation_energies": [5.7e-14, 6.7e-14]}, "kT = 10 eV": {"value": 1.9e-13, "with_the_methods'_highest_and_lowest_ionisation_energies": [1.8e-13, 1.9e-13]}}, "on_G₀W₀'s_levels": {"G₀W₀_levels_[binding_eV,kinetic_eV,electrons,make-up]": [[4.8, 8.5, 1, "96% Al 3p"], [7.7, 15.2, 1, "71% Al 3s"], [8.5, 19.3, 1, "62% Al 3s"], [11.3, 33.2, 1, "42% N 2p, 22% H 1s"], [11.5, 29.5, 1, "35% N 2p, 29% Al 3s"], [13.1, 32.2, 2, "53% C 2p, 40% H 1s"], [13.2, 38.4, 2, "60% C 2p, 21% H 1s"], [13.6, 32.0, 2, "55% C 2p, 35% H 1s"], [13.9, 31.4, 2, "59% C 2p, 37% H 1s"], [14.5, 29.8, 2, "58% C 2p, 34% H 1s"], [14.8, 29.2, 2, "61% C 2p, 32% H 1s"], [15.6, 27.2, 2, "62% C 2p, 30% H 1s"], [16.4, 33.1, 2, "51% C 2p, 22% N 2p"], [17.0, 30.5, 2, "53% C 2p, 21% H 1s"], [17.3, 26.4, 2, "49% C 2p, 22% N 2p"], [20.1, 37.2, 2, "33% H 1s, 27% C 2p"], [22.0, 38.3, 2, "38% C 2s, 32% H 1s"], [23.7, 37.8, 2, "46% C 2s, 30% H 1s"], [24.9, 37.5, 2, "55% C 2s, 25% H 1s"], [29.5, 46.7, 2, "42% N 2s, 26% C 2s"], [280.6, 435.5, 8, "99% C 1s", "DFT's"], [393.6, 601.4, 2, "100% N 1s", "DFT's"]], "BEB_cross_section_Å²": {"8 eV": 2.48, "10 eV": 3.98, "12 eV": 5.21, "15 eV": 7.11, "20 eV": 10.8, "30 eV": 15.8, "50 eV": 19.1, "70 eV": 19.2, "100 eV": 18.0, "200 eV": 13.7, "500 eV": 7.76, "1000 eV": 4.64}, "its_peak": {"eV": 60, "Å²": 19.4}, "BEB_rate_coefficient_for_Maxwellian_electrons_m³_per_s": {"kT = 2 eV": 5.9e-15, "kT = 3 eV": 1.9e-14, "kT = 5 eV": 6e-14, "kT = 10 eV": 1.9e-13}, "agreement": "Its first level, at 4.76 eV, is 8% above ωB97M-V's vertical ionisation energy. Its peak is 6% above that on Hartree–Fock's levels, and its rate at kT = 3 eV is 19% below theirs."}, "in_ωB97M-V": {"dipole_moment_D": 4.95, "mean_polarisability_Å³": 21.6}, "atoms_in_ωB97X-D3(BJ)_Å": "Al 0.000 0.000 0.000; C 2.154 2.195 -1.536; C 2.659 0.772 -1.344; N 2.225 0.170 -0.066; C 2.751 0.893 1.100; C 2.631 -1.240 -0.007; H 1.058 2.238 -1.427; H 2.398 2.538 -2.553; H 2.606 2.905 -0.828; H 2.253 0.132 -2.142; H 3.765 0.738 -1.411; H 2.345 1.911 1.131; H 2.425 0.379 2.014; H 3.856 0.939 1.074; H 3.731 -1.345 0.005; H 2.221 -1.697 0.907; H 2.225 -1.772 -0.879", "run_times": ["ωB97X-D3(BJ) relaxations of a neutral species, with its vibrations, and its single points in four functionals and with spin–orbit coupling, and its ions at that structure, its Hartree–Fock orbitals and its dipole in small fields, in PySCF (17 atoms): 1,223 s on 8 vCPUs (Intel Xeon).", "ωB97X-D3(BJ) single points of a neutral and its cation, with the neutral's Hartree–Fock orbitals and G0W0 levels, in PySCF (17 atoms): 124 s on 4 vCPUs (Intel Xeon)."]}